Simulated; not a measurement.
{"series": "Ions by the loss of iPr from Sn(iPr)X2, in the gas", "what_changes": "the ligand X", "about": "These values are gathered from the members' own records, and the series may have further members that aren't given here. A pair of members is compared in the methods that have both. The methods disagree on it if two put it in opposite orders, each by more than any stated margin, and it's otherwise too close to tell if one is within that margin. Signs are counted likewise. A percentage is null where the mean size is within the margin. Agreement between methods doesn't show that they're right.", "quantities": [{"quantity": "the threshold at 0 K of dissociative attachment, with the electron on what is lost, in eV", "methods_and_checks": ["A threshold is the least energy that an electron has to bring for the parts at rest, with no barrier or resonance calculated, and a negative one means that the step gives out energy. Single points in PySCF, in a triple-zeta basis with diffuse functions (quadruple zeta for CCSD(T)), on ωB97X-D3(BJ) structures, with a shared spin–orbit shift and, unless the value is vertical, zero-point energy. A member may never have been made. Each ion has the lowest form that any start reached. Other isomers weren't searched for, and may lie lower. Thresholds of attachment aren't checked against measurements."], "members": [{"member": "e⁻ + SnH2(iPr) → SnH2 + iPr⁻ (X = H)", "ωB97M-V": 1.68, "PBE0-D3(BJ)": 1.8, "r²SCAN-D4": 1.76, "B2GP-PLYP-D3(BJ)": 1.74, "CCSD(T)": 1.66}, {"member": "e⁻ + SnMe2(iPr) → SnMe2 + iPr⁻ (X = Me)", "ωB97M-V": 1.62, "PBE0-D3(BJ)": 1.73, "r²SCAN-D4": 1.67, "B2GP-PLYP-D3(BJ)": 1.65, "CCSD(T)": 1.61}, {"member": "e⁻ + Sn(iPr)(NMe2)2 → Sn(NMe2)2 + iPr⁻ (X = NMe2, dimethylamido)", "ωB97M-V": 0.94, "PBE0-D3(BJ)": 1.05, "r²SCAN-D4": 1.0, "B2GP-PLYP-D3(BJ)": 0.93}], "agreement": {"margin": 0.05, "all methods": {"on_each_member's_sign": {"agree": 3, "disagree": 0}, "on_each_pair's_order": {"agree": 2, "disagree": 0, "too_close_to_tell": 1}}, "PBE0-D3(BJ) against ωB97M-V": {"on_each_member's_sign": {"agree": 3, "disagree": 0}, "on_each_pair's_order": {"agree": 3, "disagree": 0}, "mean_difference": 0.113, "mean_absolute_difference_as_percent_of_the_mean_size": 8.0, "mean_absolute_difference_in_changes_between_members_as_percent_of_their_mean_size": 1.4}, "r²SCAN-D4 against ωB97M-V": {"on_each_member's_sign": {"agree": 3, "disagree": 0}, "on_each_pair's_order": {"agree": 3, "disagree": 0}, "mean_difference": 0.0633, "mean_absolute_difference_as_percent_of_the_mean_size": 4.5, "mean_absolute_difference_in_changes_between_members_as_percent_of_their_mean_size": 4.1}, "B2GP-PLYP-D3(BJ) against ωB97M-V": {"on_each_member's_sign": {"agree": 3, "disagree": 0}, "on_each_pair's_order": {"agree": 3, "disagree": 0}, "mean_difference": 0.0267, "mean_absolute_difference_as_percent_of_the_mean_size": 2.4, "mean_absolute_difference_in_changes_between_members_as_percent_of_their_mean_size": 9.5}, "CCSD(T) against ωB97M-V": {"on_each_member's_sign": {"agree": 2, "disagree": 0}, "on_each_pair's_order": {"agree": 0, "disagree": 0, "too_close_to_tell": 1}, "mean_difference": -0.015, "mean_absolute_difference_as_percent_of_the_mean_size": 0.9, "mean_absolute_difference_in_changes_between_members_as_percent_of_their_mean_size": 16.7}}}, {"quantity": "the threshold at 0 K of dissociative ionisation, in eV", "methods_and_checks": ["A threshold is the least energy that an electron has to bring for the parts at rest, with no barrier or resonance calculated, and a negative one means that the step gives out energy. Single points in PySCF, in a triple-zeta basis with diffuse functions (quadruple zeta for CCSD(T)), on ωB97X-D3(BJ) structures, with a shared spin–orbit shift and, unless the value is vertical, zero-point energy. A member may never have been made. Each ion has the lowest form that any start reached. Other isomers weren't searched for, and may lie lower. The check that follows covers only the members that are marked as within it. On 16 measured thresholds of dissociative ionisation (of halomethanes, three hydrides and three carbonyls), ωB97M-V is off by a mean of 0.25 eV (2.1%), which passes the limit of 3% that was set beforehand, as do its trends."], "members": [{"member": "e⁻ + SnH2(iPr) → SnH2⁺ (as loosely held pieces) + iPr + 2 e⁻ (X = H)", "note": "SnH2⁺ has 2 stretched or broken Sn–H bonds (2.47 Å) and 1 new H–H contact at a bonding distance (0.76 Å). Without the long bonds, its pieces are Sn (Hirshfeld charge +0.86) and H2 (Hirshfeld charge +0.14). So this value isn't comparable with an intact ion's.", "ωB97M-V": 9.1, "PBE0-D3(BJ)": 9.14, "r²SCAN-D4": 9.15, "B2GP-PLYP-D3(BJ)": 9.02, "CCSD(T)": 9.18}, {"member": "e⁻ + SnMe2(iPr) → SnMe2⁺ + iPr + 2 e⁻ (X = Me)", "ωB97M-V": 8.99, "PBE0-D3(BJ)": 8.88, "r²SCAN-D4": 8.8, "B2GP-PLYP-D3(BJ)": 8.97, "CCSD(T)": 9.15}, {"member": "e⁻ + Sn(iPr)(NMe2)2 → Sn(NMe2)2⁺ + iPr + 2 e⁻ (X = NMe2, dimethylamido)", "ωB97M-V": 7.77, "PBE0-D3(BJ)": 7.6, "r²SCAN-D4": 7.47, "B2GP-PLYP-D3(BJ)": 7.65}], "agreement": {"margin": 0.05, "all methods": {"on_each_member's_sign": {"agree": 3, "disagree": 0}, "on_each_pair's_order": {"agree": 2, "disagree": 0, "too_close_to_tell": 1}}, "PBE0-D3(BJ) against ωB97M-V": {"on_each_member's_sign": {"agree": 3, "disagree": 0}, "on_each_pair's_order": {"agree": 3, "disagree": 0}, "mean_difference": -0.08, "mean_absolute_difference_as_percent_of_the_mean_size": 1.2, "mean_absolute_difference_in_changes_between_members_as_percent_of_their_mean_size": 15.8}, "r²SCAN-D4 against ωB97M-V": {"on_each_member's_sign": {"agree": 3, "disagree": 0}, "on_each_pair's_order": {"agree": 3, "disagree": 0}, "mean_difference": -0.147, "mean_absolute_difference_as_percent_of_the_mean_size": 2.1, "mean_absolute_difference_in_changes_between_members_as_percent_of_their_mean_size": 26.3}, "B2GP-PLYP-D3(BJ) against ωB97M-V": {"on_each_member's_sign": {"agree": 3, "disagree": 0}, "on_each_pair's_order": {"agree": 2, "disagree": 0, "too_close_to_tell": 1}, "mean_difference": -0.0733, "mean_absolute_difference_as_percent_of_the_mean_size": 0.9, "mean_absolute_difference_in_changes_between_members_as_percent_of_their_mean_size": 7.5}, "CCSD(T) against ωB97M-V": {"on_each_member's_sign": {"agree": 2, "disagree": 0}, "on_each_pair's_order": {"agree": 0, "disagree": 0, "too_close_to_tell": 1}, "mean_difference": 0.12, "mean_absolute_difference_as_percent_of_the_mean_size": 1.3, "mean_absolute_difference_in_changes_between_members_as_percent_of_their_mean_size": 72.7}}}, {"quantity": "the threshold at 0 K of dissociative attachment, with the electron on what remains, in eV", "methods_and_checks": ["A threshold is the least energy that an electron has to bring for the parts at rest, with no barrier or resonance calculated, and a negative one means that the step gives out energy. Single points in PySCF, in a triple-zeta basis with diffuse functions (quadruple zeta for CCSD(T)), on ωB97X-D3(BJ) structures, with a shared spin–orbit shift and, unless the value is vertical, zero-point energy. A member may never have been made. Each ion has the lowest form that any start reached. Other isomers weren't searched for, and may lie lower. Thresholds of attachment aren't checked against measurements."], "members": [{"member": "e⁻ + SnH2(iPr) → SnH2⁻ + iPr (X = H)", "ωB97M-V": 0.25, "PBE0-D3(BJ)": 0.16, "r²SCAN-D4": -0.01, "B2GP-PLYP-D3(BJ)": 0.28, "CCSD(T)": 0.26}, {"member": "e⁻ + SnMe2(iPr) → SnMe2⁻ + iPr (X = Me)", "ωB97M-V": 0.62, "PBE0-D3(BJ)": 0.54, "r²SCAN-D4": 0.36, "B2GP-PLYP-D3(BJ)": 0.6, "CCSD(T)": 0.62}, {"member": "e⁻ + Sn(iPr)(NMe2)2 → Sn(NMe2)2⁻ + iPr (X = NMe2, dimethylamido)", "ωB97M-V": 0.19, "PBE0-D3(BJ)": 0.13, "r²SCAN-D4": 0.03, "B2GP-PLYP-D3(BJ)": 0.19}], "agreement": {"margin": 0.05, "all methods": {"on_each_member's_sign": {"agree": 1, "disagree": 0, "too_close_to_tell": 2}, "on_each_pair's_order": {"agree": 2, "disagree": 0, "too_close_to_tell": 1}}, "PBE0-D3(BJ) against ωB97M-V": {"on_each_member's_sign": {"agree": 3, "disagree": 0}, "on_each_pair's_order": {"agree": 2, "disagree": 0, "too_close_to_tell": 1}, "mean_difference": -0.0767, "mean_absolute_difference_as_percent_of_the_mean_size": 21.7, "mean_absolute_difference_in_changes_between_members_as_percent_of_their_mean_size": 7.0}, "r²SCAN-D4 against ωB97M-V": {"on_each_member's_sign": {"agree": 1, "disagree": 0, "too_close_to_tell": 2}, "on_each_pair's_order": {"agree": 2, "disagree": 0, "too_close_to_tell": 1}, "mean_difference": -0.227, "mean_absolute_difference_as_percent_of_the_mean_size": 64.2, "mean_absolute_difference_in_changes_between_members_as_percent_of_their_mean_size": 23.3}, "B2GP-PLYP-D3(BJ) against ωB97M-V": {"on_each_member's_sign": {"agree": 3, "disagree": 0}, "on_each_pair's_order": {"agree": 3, "disagree": 0}, "mean_difference": 0.00333, "mean_absolute_difference_as_percent_of_the_mean_size": 4.7, "mean_absolute_difference_in_changes_between_members_as_percent_of_their_mean_size": 11.6}, "CCSD(T) against ωB97M-V": {"on_each_member's_sign": {"agree": 2, "disagree": 0}, "on_each_pair's_order": {"agree": 1, "disagree": 0}, "mean_difference": 0.005, "mean_absolute_difference_as_percent_of_the_mean_size": 1.1, "mean_absolute_difference_in_changes_between_members_as_percent_of_their_mean_size": 2.7}}}]}